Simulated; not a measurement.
{"formula": "Ba3Cu", "space_group": "Cmcm", "property": "Bader charges", "method": {"name": "r²SCAN+rVV10, with Bader's analysis of the density", "program": "our DFT code", "known_error": "In our tests on over 100 crystals, our DFT code's and VASP's mean charges of an element differed by 0.01 e in the median, and by about 0.3 e at most, in perchlorates, where our DFT code's match a calculation with all the electrons."}, "notes": ["Sites are numbered by element in the order of the structure's list, and are given only where an element's atoms differ by 0.05 e or more.", "A Bader charge is not an oxidation state: in a salt it's usually smaller, and in an alloy it also counts how the atoms share the space.", "Our own script averages the atoms' charges, and gives any maximum of the density on a bond between two like atoms of a non-metal or metalloid to those atoms.", "Electrons between the atoms, as in an electride, count as an atom's unless the density has a maximum there."], "caution": "The crystal's structure or ground state is in some doubt; see the notes after the results.", "values": {"mean_charges_e": {"Ba": 0.57, "Cu": -1.72}, "charges_of_unlike_sites_e": {"Ba1": 0.36, "Ba2": 0.68}, "mean_basin_volumes_Å3": {"Ba": 47.3, "Cu": 45.9}}, "structure": {"cell": {"a": 11.5, "b": 15.006, "c": 4.353}, "sites": [["Ba", "4c", 0, 0.1219, 0.25], ["Ba", "8g", 0.1743, 0.3696, 0.25], ["Cu", "4c", 0, 0.7244, 0.25]], "relaxed_in": "r²SCAN+rVV10", "starting_structure": "a calculated one from the Alexandria database"}, "ground_state": {"method": "r²SCAN+rVV10", "program": "our DFT code", "energy_above_hull_meV_per_atom": 85, "magnetic_order": "none"}, "notes_on_the_results": {"notes": ["The remaining notes are on the crystal's structure and ground state.", "Another structure of this formula, one from Alexandria in space group Cmcm too but with its atoms arranged differently, lies 23 meV per atom below the crystal."]}, "run_times": {"this_property": ["Our DFT code, r²SCAN+rVV10 single point with Bader charges (8 atoms, 288 k-points): 24 s on 16 vCPUs (Intel Xeon)."]}}